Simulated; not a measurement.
{"property": "adsorption energy beyond DFT", "adsorbate": "InMe3", "adsorbate_name": "trimethylindium", "adsorbate_formula": "C3H9In", "surface": "bare monoclinic HfO₂(-111)", "series": ["Adsorption of the compounds MMe3 on bare monoclinic HfO₂(-111), changing the central atom M", "Adsorption of InMe3 on bare oxides, changing the oxide", "Adsorption of InMe3 on bare HfO₂, changing its form and face", "Adsorption of InMe3 on monoclinic HfO₂(-111), changing how the surface is ended"], "definition": "The energy of the slab with one adsorbate, less those of the relaxed clean slab and the free adsorbate, so that a negative one means binding. It has no zero-point, thermal or spin–orbit term.", "slab": "The slab was cut from the bulk crystal, with 3 trilayers, of which the lowest is held. Its back is bare and relaxed. Its cell has 72 O and 36 Hf, and one adsorbate on one side, which is 0.76 per nm².", "structures": "A value beyond DFT is from single points on r²SCAN+rVV10's lattice and structures, and not at its own minimum. The structure with the adsorbate is the lowest found in which it stays whole, from poses that learned potentials proposed. Its In is bonded to 1 O of the surface; 1 of its C is bonded to 1 Hf of the surface.", "methods": {"RPA": "Exact exchange and the RPA's correlation on PBEsol's orbitals, with PAW, cutoffs of 570 eV for the orbitals and 200 eV for the response, and the DFT code's own corrections for that cutoff and for the mesh. It takes the whole slab, without spin, in a cell 24 Å high, with the Γ point, and the free adsorbate in a box. rSE adds renormalised single excitations.", "the functionals": "Plane-wave PAW DFT, with a dipole correction and Gaussian smearing of 0.01 eV, extrapolated to none. r²SCAN+rVV10 relaxed the slabs at a cutoff of 570 eV with the Γ point. rev-vdW-DF2, RPBE-D3, HSE06-D3 and ωB97M-V are self-consistent single points on those structures, at 510 eV (570 for ωB97M-V). D3 is the dftd3 library's, with zero damping for RPBE and Becke–Johnson damping for HSE06. The free adsorbate is in a box, at Γ, relaxed from a conformer that the learned potential OrbMol chose. The DFT code's cutoffs are the middle of a smooth edge, and its single points have its search for lower electronic states. The slab's runs have no spin, and that with the adsorbate was tested for a magnetic state."}, "known_errors": {"beyond DFT": "This sort of face and adsorbate is unchecked against measurements. Against 13 measured energies of small molecules on bare TiO₂, RPA+rSE erred by 0.23 eV (29%) on average, nearly all by binding too strongly, which missed our marks; RPA erred by 0.06 eV (8%) on average, which met our marks; r²SCAN+rVV10 erred by 0.14 eV (18%) in the same cases. rSE can overshoot in bonds to a metal with an empty d shell. In 76 adsorptions on covalent faces, mostly weak ones (with a median of 0.4 eV), correcting a cluster to CCSD(T) moved RPA+rSE by 0.03 eV (6%) on average, and the RPA alone lay 0.09 eV (17%) from the result. In tests of convergence alone, a finer mesh or a higher response cutoff moved the RPA by 0.01 eV (1%) on average.", "the functionals": "Against 25 measured energies of small molecules on bare MgO, TiO₂ and ZnO, r²SCAN+rVV10 passed our check. It missed them by 0.12 eV on average (20% of their mean), always binding too strongly, and changes between like cases by 0.08 eV (23%). The other methods' errors in the energies were 9% in rev-vdW-DF2, 17% in RPBE-D3, 24% in HSE06-D3 and 19% in ωB97M-V. None of those adsorbates had In, so this case counts as unchecked. In 76 adsorptions of molecules on silicon and, less often, its oxide and nitride, mostly weak ones, the mean differences from our values corrected to CCSD(T) were 8% (0.05 eV) for r²SCAN+rVV10, 10% for rev-vdW-DF2, 12% for ωB97M-V, 15% for RPBE-D3 and 17% for HSE06-D3. In 70 random cases, two searches that were at least as thorough as this one differed by over 0.05 eV in five (by up to 1.2 eV, or about 50%), and in a sixth only one of them found a minimum with the molecule whole. So a lower structure is missed in a few per cent or more. In 25 cases, 1.3 to 2 times the area moved the energy by 0.02 eV on average (1%), and 0.19 at most. In 27 cases on nine crystalline faces, a slab half as thick again moved it by 0.01 eV on average (1%) and 0.08 at most, but on rutile TiO₂(110) the thickness moved it by up to 0.3 eV (12%)."}, "adsorption_energy_eV": {"RPA+rSE": -1.53, "RPA": -1.31, "r²SCAN+rVV10": -1.58, "rev-vdW-DF2": -1.16, "RPBE-D3": -1.03, "HSE06-D3": -1.65, "ωB97M-V": -1.61}, "agreement": "All the methods agree on the sign.", "parts_of_RPA+rSE_eV": {"without_correlation": -0.08, "RPA_correlation": -1.23, "single_excitations": -0.22}, "structure": {"about": "In Å, from the slab's nearest atom, with z along the outward normal.", "cell_ang": [[11.87, 0.0, 0.0], [-4.945, 11.033, 0.0], [0.0, 0.0, 30.0]], "adsorbate": ["In -0.78 -0.52 1.94", "C 0.64 0.34 3.32", "H 1.61 -0.16 3.22", "H 0.32 0.24 4.36", "H 0.77 1.39 3.09", "C -2.50 0.99 1.66", "H -2.29 2.03 1.91", "H -2.92 0.55 2.58", "H -3.40 0.99 1.02", "C -1.57 -2.55 1.82", "H -0.97 -3.16 1.14", "H -1.56 -3.08 2.77", "H -2.62 -2.51 1.50"], "nearest_atoms_of_the_slab": ["O 0.00 0.00 0.00", "O -2.74 2.86 -0.52", "Hf -1.65 0.95 -0.82", "O -0.17 -2.45 -1.19", "Hf -2.21 -3.03 -1.14", "O -2.78 -1.00 -0.65", "O -0.96 -4.78 -0.96", "O -3.40 -4.58 -0.47", "O -3.44 1.02 -2.14", "Hf -4.66 -0.57 -1.47", "O -5.79 1.23 -1.17", "Hf -4.61 2.91 -1.46", "Hf 0.94 -4.23 -1.48", "O -0.31 2.57 -0.91", "O -5.68 3.71 -0.02", "O -4.26 -2.58 -1.95"]}, "run_times": ["the RPA on PBEsol's orbitals, in the DFT code (121 atoms): 80 s on one H200.", "the RPA on PBEsol's orbitals, in the DFT code (108 atoms): 78 s on one H100.", "the RPA on PBEsol's orbitals, for the free adsorbate, in the DFT code (13 atoms): 40 s on one H200."]}